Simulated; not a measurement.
{"property": "capture of carriers at a defect's level", "host": "α-quartz SiO₂", "formula": "SiO2", "space_group": "P3_221", "defect": "F on a site of O next to N on a site of O", "symbol": "F_O–N_O", "level": "(-1/-2)", "method": "Every value is calculated by DFT, and not measured, in our plane-wave PAW DFT code. Each is under its method's name: the screened hybrid HSE06; DD-r²SCAN, which is r²SCAN with a share of 1/ε∞ = 0.417 of unscreened exact exchange; the middle-range hybrid HISS; or plain r²SCAN, whose gap is too narrow. The cell has 144 sites, on r²SCAN's lattice, with one mean-value k-point and smooth cutoffs centred on 510 eV (HSE06 and HISS) and 570 eV (DD-r²SCAN and r²SCAN). Each charge's start came from a search of many sites, shapes and spins in r²SCAN and HSE06, on an earlier build. HSE06 relaxed those starts. To find two states that a downhill path joins, one charge's structure is then given the other charge and relaxed. Each method relaxed both states at those spins, and followed each along the line through the minima, with closed shells kept unpolarised. Lower electronic states were searched for at both minima's structures, and not at the other points. The points take a looser SCF tolerance than the default, which moved a test's energy by under 0.2 meV. Where the carrier leaves its orbital on the defect, the difference of the two curves is extended as a straight line. Levels have Kumagai and Oba's correction (Phys. Rev. B 89, 195205), and count from that method's own band edges. The ions beyond the cell are added, as a second vibration that a point charge displaces, to the relaxation energies, Huang–Rhys factors, light, barriers and cross-sections. Cross-sections follow Alkauskas, Yan and Van de Walle (Phys. Rev. B 90, 075202), on each method's anharmonic curves. All take HSE06's electron–phonon coupling with the bands within 26 meV of the edge, uncorrected for the cell's charge, and a point charge's Sommerfeld factor at HSE06's harmonic mean mass. That analysis is by our own code. There is no spin–orbit coupling, dispersion term, vibrational entropy or narrowing of the gap by vibrations.", "lab_check": {"result": "This kind missed most of the marks that were set before it was compared with measurements. Only its levels passed. The figures are HSE06's, mostly for Si, Ge and GaN, and no gate oxide or silicon nitride was checked.", "levels": "Passed in HSE06 and DD-r²SCAN, and missed in the other two. 55 of 57 were found, and missed by 0.13 eV on average (10% of the gap), and by up to 0.67. DD-r²SCAN's missed by 0.13, HISS's by 0.18 and r²SCAN's by 0.28. Differences within a host missed by 0.14 eV, which is 90% of their mean size, though those over 0.2 eV had the right sign in 93% of pairs. The only three in oxides (Ga₂O₃ and ZnO) were all about 0.4 eV too shallow (34 to 71% of their depth). HSE06's gaps of GaN and AlN are 8% too narrow, and the other hybrids' 5 to 16% too wide. Oxides' gaps may be further off.", "relaxation_energies": "Missed. 20 were too large by 0.17 eV on average (53% of the measured mean), as an offset and not a factor, and the other hybrids' were larger still. In GaN about 0.07 eV of that comes from how the measured ones are defined. Changes within a host were good to 28%, and those over 0.1 eV had the right sign in 96% of pairs. Ten phonon energies were 37% too low, largely as they leave out the ions beyond the cell.", "light": "Missed. All 16 energies were too low, by 0.45 eV on average (17%; DD-r²SCAN's missed by 12% and HISS's by 11%) and by up to 1.3 in ZnO, though changes over 0.2 eV within a host all had the right sign. Ten widths in GaN were within 11% on average, but their order was unreliable.", "cross_sections": "Missed badly. 30 of 44 got a value. The 16 that release under three times their relaxation energy were off by a median factor of 10, and by up to 10⁵. The other 14 were off by a median factor of about 6,000, and by up to 10¹⁰ or more, nearly all too low, as were all 7 at attractive centres.", "barriers": "Missed. The cross-sections' own had a value for only 11, which missed by 0.02 eV on average, or as much as their size. Of the 16 classical barriers on the curves, 8 were under 0.1 eV, and the rest were 0.12 to 2.3 eV. So a high barrier or a small cross-section here doesn't show that the real capture is slow."}, "known_error": "A random sample, of 69 levels of 25 defects, was repeated in HSE06 in a cell about twice as large, at one k-point. In gaps over 2 eV the levels moved by 0.3% of the gap on average, the relaxation energies by 1.5% of their mean and the barriers by 5% of theirs. In narrower gaps those were 1.3%, 7% and 27%, the last mostly in a few cases. Cross-sections typically moved under twofold, but at worst by over 10⁵ (in Ge). By the later, fuller set of those repeats, about one in nine distances between the minima, and one in seven Huang–Rhys factors, moved by 10% or more. Searching 26 crossings in all coordinates changed their barriers by about 20% of their mean, and lowered 5 by over 0.1 eV. In a small cell, VASP's HSE06 repeated 172 sums of the two relaxation energies to 0.3% of their mean in the wider gaps, and to 0.5% in the narrower. In one more it ended in another electronic state, and was 55% higher. A barrier that rests on an extended curve is rough. Searching 61 defects again, with three times the random moves, found a lower state at 7 of their 183 stable charges (4%).", "definitions": "Q is the mass-weighted distance along the straight line from the higher charge's minimum (x = 0) to the lower's (x = 1). A charge's relaxation energy is its energy at the other's structure above its own minimum. Its phonon energy is from the cell's curvature along Q about that minimum, and its Huang–Rhys factor counts the phonons in its relaxation. A barrier on the curves is the least classical energy at which the two states meet, with the carrier at its band's edge. Tunnelling or a crossing off the line can make a real activation energy far lower, and a repulsive centre's field adds to it. Marcus's is (released − λ)²/4λ, for the mean relaxation energy λ, where the two are within twofold. A capture is inverted if it releases more than the final charge's relaxation energy. Light's energies are vertical ones, between the level and that band's edge. They're given where they lie in the gap and both charges keep the carrier on the defect, and don't show that it glows. A width is at half height, for a Gaussian. It takes one vibration along the line for all those in the cell, and so is narrower than they would give wherever soft and stiff ones both take part. A cross-section is for direct capture by many phonons alone, into one final structure, and is the coefficient over √(3kT/m), with the density-of-states mass. It leaves out capture through excited or hydrogen-like states, other vibrations, Auger capture and light, so a real one can be far larger. The carrier is taken to be in its band, though many oxides trap holes by themselves. A host's atom between the sites, with an empty site beside it, has sometimes just swung aside by about 1 Å, with its bonds whole. A small v is a vacancy.", "notes_with_values_in_HSE06_unless_they_name_another_method": ["Some of these results are doubtful; see the notes after them."], "band_gap_eV": {"HSE06": 7.82, "DD-r²SCAN": 10.58, "HISS": 8.97, "r²SCAN": 6.61}, "level_above_valence_band_eV": {"HSE06": 5.4, "DD-r²SCAN": 7.36, "HISS": 6.19, "r²SCAN": 4.58}, "distance_between_the_minima_u½Å": {"HSE06": 8.06, "DD-r²SCAN": 8.52, "HISS": 8.46, "r²SCAN": 7.93}, "longest_move_of_an_atom_Å": {"HSE06": 0.96, "DD-r²SCAN": 1.01, "HISS": 1.03, "r²SCAN": 0.93}, "part_of_each_relaxation_energy_from_ions_beyond_the_cell_eV": 0.33, "states": [{"charge": -1, "net_spin_μB": 1, "structure_in_HSE06": "One F lies 0.99 Å from a 2-fold site of O, with 1 Si at 1.59 Å. One N lies on a 2-fold site of O, with 2 Si at 1.62 Å. Those two atoms are 3.58 Å apart.", "relaxation_energy_eV": {"HSE06": 2.23, "DD-r²SCAN": 2.45, "HISS": 2.38, "r²SCAN": 2.05}, "phonon_energy_meV": {"HSE06": 24, "DD-r²SCAN": 25, "HISS": 25, "r²SCAN": 24}, "Huang_Rhys_factor": {"HSE06": 81.0, "DD-r²SCAN": 88.0, "HISS": 86.0, "r²SCAN": 75.0}}, {"charge": -2, "net_spin_μB": 0, "structure_in_HSE06": "One F lies between the sites, with 1 Si at 1.68 Å. One N lies on a 2-fold site of O, with 2 Si at 1.61 to 1.62 Å. A 2-fold site of O is empty, 1.62 Å from the F and 3.11 Å from the N. Those two atoms are 3.18 Å apart. Of the host's other atoms, these have drawn together: Si–Si from 3.06 to 2.42 Å.", "relaxation_energy_eV": {"HSE06": 3.07, "DD-r²SCAN": 3.23, "HISS": 3.29, "r²SCAN": 2.97}, "phonon_energy_meV": {"HSE06": 35, "DD-r²SCAN": 34, "HISS": 35, "r²SCAN": 35}, "Huang_Rhys_factor": {"HSE06": 82.0, "DD-r²SCAN": 87.0, "HISS": 88.0, "r²SCAN": 79.0}}], "electron_capture": {"reaction": "F_O–N_O(-1) + e⁻ → F_O–N_O(-2)", "centre": "repulsive", "energy_released_eV": {"HSE06": 2.43, "DD-r²SCAN": 3.22, "HISS": 2.78, "r²SCAN": 2.02}, "barrier_on_the_curves_eV": {"DD-r²SCAN": 0.0, "HISS": 0.09}, "Marcus's_barrier_eV": {"HSE06": 0.0, "DD-r²SCAN": 0.01, "HISS": 0.0, "r²SCAN": 0.02}, "absorbed_light_that_frees_the_carrier_eV": {"HSE06": 4.66, "DD-r²SCAN": 5.67, "HISS": 5.16, "r²SCAN": 4.07}, "doubts_on_the_cross_section": "A point charge overstates the repulsion of so heavy or weakly screened a carrier.", "direct_multiphonon_cross_section_at_300_K_cm²": {"HSE06": 8e-20, "DD-r²SCAN": 5.9e-18, "HISS": 5.2e-19, "r²SCAN": 5e-22}, "its_range_among_the_hybrids_in_decades": 1.9, "in_HSE06": {"coupling_eV_per_u½Å": 0.037, "coupling_taken_at": "F_O–N_O(-2)", "Sommerfeld_factor_at_300_K": 3.5e-05, "coefficient_at_300_K_cm³_per_s": 1.3e-12, "cross_section_cm²": {"150 K": 5.6e-22, "450 K": 8.2e-19}, "its_activation_energy_near_300_K_eV": 0.16}}, "hole_capture": {"reaction": "F_O–N_O(-2) + h⁺ → F_O–N_O(-1)", "centre": "attractive", "energy_released_eV": {"HSE06": 5.4, "DD-r²SCAN": 7.36, "HISS": 6.19, "r²SCAN": 4.58}, "barrier_rests_on_an_extended_curve_in": "DD-r²SCAN and HISS", "barrier_on_the_curves_eV": {"HSE06": "not found, as the level stops moving", "DD-r²SCAN": "over 2.5", "r²SCAN": "not found, as the level stops moving"}, "Marcus's_barrier_eV": {"HSE06": 0.71, "DD-r²SCAN": 1.8, "HISS": 0.99, "r²SCAN": 0.43}, "emitted_light_eV": {"HSE06": 3.17, "DD-r²SCAN": 4.91, "HISS": 3.81, "r²SCAN": 2.54}, "its_width_at_0_K_eV": {"r²SCAN": 0.5}, "doubts_on_the_cross_section": "An attractive centre often captures much faster through its hydrogen-like states.", "direct_multiphonon_cross_section_at_300_K_cm²": {"DD-r²SCAN": "under 1e-24", "HISS": "under 1e-24"}, "in_HSE06": {"coupling_eV_per_u½Å": 0.012, "coupling_taken_at": "F_O–N_O(-1)", "Sommerfeld_factor_at_300_K": 130.0}}, "agreement_between_methods": {"the_level_lies": {"in the gap's upper half": "HSE06, DD-r²SCAN, HISS and r²SCAN"}, "the_lower_barrier_on_the_curves_is": {"the electron's": "DD-r²SCAN and HISS"}, "the_electron's_capture_is": {"not inverted": "HSE06, DD-r²SCAN, HISS and r²SCAN"}, "the_hole's_capture_is": {"inverted": "HSE06, DD-r²SCAN, HISS and r²SCAN"}, "range_of_λ_among_the_hybrids_as_percent_of_its_mean": 7}, "atoms_in_HSE06": {"orbital_that_takes_the_carrier": "By Löwdin's projections at x = 0.44 and one k-point, which can make like atoms differ, it has 55% on Si4 (mostly p), 11% on Si1 (mostly p), 6% on F1 (mostly p) and 6% on O4 (mostly p), and 1% on the half of the atoms that is furthest from the defect.", "bonds_and_near_distances_that_change_most_Å_from_-1_to_-2": ["Si1–Si4 3.389 → 2.423", "O3–Si1 1.604 → 1.748", "Si1–O1 1.604 → 1.704", "Si1–F1 1.589 → 1.683", "Si1–O2 1.593 → 1.663", "Si5–O3 1.622 → 1.583"], "columns": "atom | place at x = 0, in Å from the defect's middle | move to x = 1, in Å | moments at x = 0 and 1, in μB | Bader charges likewise", "nearest_atoms": ["F1 | 0.30 -0.24 -1.75 | 0.19 0.84 0.42 | 0.08 0.00 | -0.89 -0.91", "N1 | -0.30 0.24 1.75 | 0.07 0.03 0.00 | 0.02 0.00 | -2.33 -2.33", "Si1 | -1.08 -0.03 -2.51 | 0.32 -0.25 0.50 | 0.04 0.00 | 3.35 3.00", "Si2 | 0.29 1.67 1.29 | 0.03 0.05 0.03 | 0.00 0.00 | 3.29 3.30", "Si3 | -1.15 -0.26 3.04 | 0.05 0.00 -0.03 | 0.00 0.00 | 3.29 3.29", "O1 | -0.55 0.60 -3.89 | 0.26 -0.30 0.34 | 0.00 0.00 | -1.67 -1.67", "Si4 | 0.17 -2.30 -0.33 | -0.03 0.23 -0.33 | 0.59 0.00 | 2.57 2.10", "O2 | -2.01 0.93 -1.64 | 0.07 -0.21 0.24 | 0.00 0.00 | -1.68 -1.67", "O3 | -1.88 -1.37 -2.88 | -0.01 -0.02 0.12 | 0.01 0.00 | -1.68 -1.67", "O4 | -0.70 -2.97 0.88 | -0.08 0.28 -0.33 | 0.09 0.00 | -1.68 -1.68", "Si5 | -2.08 -2.45 -4.07 | 0.00 0.07 0.10 | 0.00 0.00 | 3.35 3.34"]}, "curves_in_HSE06": {"columns": "x | Q in u½Å | the cell's energy in eV above its own minimum, of F_O–N_O(-1) | of F_O–N_O(-2). Brackets mark a point that the curve leaves out, as one charge's electrons are changing their state there or before it, and a dash one that wasn't obtained.", "points": ["-0.67 | -5.41 | 2.580 | 5.990", "-0.49 | -3.99 | 1.396 | 4.737", "-0.33 | -2.68 | 0.614 | 3.842", "-0.19 | -1.50 | 0.182 | 3.247", "0.00 | 0.00 | 0.000 | 2.739", "0.11 | 0.90 | 0.053 | 2.504", "0.22 | 1.79 | 0.189 | 2.263", "0.33 | 2.69 | 0.374 | 1.974", "0.44 | 3.58 | 0.584 | 1.616", "0.56 | 4.48 | 0.810 | 1.201", "0.67 | 5.37 | 1.068 | 0.771", "0.78 | 6.27 | 1.382 | 0.384", "0.89 | 7.17 | 1.693 | 0.106", "1.00 | 8.06 | 1.899 | 0.000", "1.13 | 9.11 | 2.139 | 0.174", "1.24 | 9.99 | 2.590 | 0.623", "1.35 | 10.88 | 3.389 | 1.424", "1.46 | 11.77 | 4.592 | 2.628"]}, "host_crystal": {"primitive_cell_Å": ["4.9192 0.0000 0.0000", "-2.4596 4.2602 0.0000", "0.0000 0.0000 5.4160"], "supercell_matrix": [[-2, 1, 0], [-2, -3, 0], [2, 1, 2]], "nearest_image_Å": 13, "means_over_directions_in_r²SCAN": {"optical_permittivity": 2.4, "static_permittivity": 4.5, "mean_longitudinal_optical_phonon_meV": 124}, "masses_of_one_band_and_valley_in_HSE06": {"electron": {"density_of_states": 0.49, "harmonic_mean": 0.49}, "hole": {"density_of_states": 4.2, "harmonic_mean": 3.0}}}, "notes_on_the_results": {"notes_with_values_in_HSE06_unless_they_name_another_method": ["This F_O–N_O(-1) lies 0.77 eV above the lowest that was found at that charge, which is no longer the defect as it's named. The level between the two charges' lowest states is at 6.16 eV from the valence band's edge.", "F_O–N_O(-1) is never the lowest charge if another defect of the same atoms counts at 0 (a negative U), by at least 1.13 eV: 0 and -2 are equal at 7.29 eV from the valence band's edge.", "In F_O–N_O(-2), F has left its site.", "In the search for starts this pair at -2 lay above its separated parts at every Fermi level, so there it isn't bound, and would last only while they can't move.", "In HSE06 and r²SCAN the level stops moving along the line before it reaches the valence band. An excited state, which an extended curve may follow, or other motions could still take it there, so this doesn't show that holes are captured slowly.", "In HSE06 and r²SCAN the carrier moves to other atoms on the way to the valence band, and the curves follow it. Its first orbital might still reach the band.", "In HSE06, DD-r²SCAN, HISS and r²SCAN an atom moves by over 0.6 Å, so one straight vibration describes the change only roughly.", "In DD-r²SCAN and HISS the carrier changes its orbital on the defect between the minima. The curves keep to one orbital, so barriers beyond that change are less sure.", "A level that involves a strongly relaxed state can depend on the cell. "]}, "run_times": ["HSE06 relaxation and search for lower electronic states in our DFT code, 4 runs (144 atoms): 19 to 45 s each on one H100.", "HSE06 in our DFT code: both charges' relaxations, the points of both curves, and the searches for lower electronic states (144 atoms): 207 s on one H100.", "HSE06 relaxation of the perfect supercell, and band edges in the primitive cell, in our DFT code (144 atoms): 15 s on one H200.", "HSE06 electron–phonon couplings with the band edges in our DFT code (144 atoms): 119 s on one H100.", "DD-r²SCAN in our DFT code: both charges' relaxations, the points of both curves, and the searches for lower electronic states (144 atoms): 270 s on one H100.", "DD-r²SCAN relaxation of the perfect supercell, and band edges in the primitive cell, in our DFT code (144 atoms): 16 s on one H200.", "HISS in our DFT code: both charges' relaxations, the points of both curves, and the searches for lower electronic states (144 atoms): 270 s on one H100.", "HISS relaxation of the perfect supercell, and band edges in the primitive cell, in our DFT code (144 atoms): 24 s on one H200.", "r²SCAN in our DFT code: both charges' relaxations, the points of both curves, and the searches for lower electronic states (144 atoms): 824 s on 32 vCPUs (AMD EPYC 9755).", "r²SCAN relaxation of the perfect supercell, and band edges in the primitive cell, in our DFT code (144 atoms): 10 s on 32 vCPUs (AMD EPYC)."]}